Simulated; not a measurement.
{"formula": "Ba2In2O5", "space_group": "Ima2", "property": "vacancy", "of": {"defect": "In vacancy", "charge": 0}, "method": {"name": "r²SCAN supercell, relaxed in a fixed cell", "program": "dft", "known_error": "In 25 pure metals the vacancy's energy was 0.3 eV from the measured one on average and up to 1.1 eV off, and five vacancies other than O's in compounds with a gap were 0.2 to 1.1 eV too low; no alloy or metallic compound was checked, and of magnetic compounds only two oxides, whose O vacancies were 0.3 and 0.9 eV too high."}, "notes": ["Only the neutral defect was calculated, though in a crystal with a gap a charged one may cost less.", "An element's sites are numbered in the order in which the structure lists them.", "The remaining notes are on the crystal's structure and ground state.", "The gap of an oxide of Zn, Cd, In or tetravalent Sn in r²SCAN is often half the real one."], "caution": "The crystal's structure or ground state is in some doubt; see the notes after the results.", "structure": {"cell": {"a": 16.709, "b": 6.135, "c": 5.983}, "sites": [["Ba", "8c", 0.1089, 0.0153, 0], ["In", "4a", 0, 0, 0.4952], ["In", "4b", 0.25, 0.5633, 0.0263], ["O", "4b", 0.25, 0.6332, 0.3687], ["O", "8c", 0.0081, 0.7459, 0.2488], ["O", "8c", 0.1371, 0.0537, 0.4742]], "relaxed_in": "r²SCAN", "starting_structure": "a calculated one from the Materials Project"}, "values": {"formation_energy_with_its_atom_put_in_its_element_eV": null, "element_as": null, "change_of_net_moment_muB": null}, "ground_state": {"method": "r²SCAN", "program": "dft", "energy_above_hull_meV_per_atom": 1, "magnetic_order": "none"}, "notes_on_the_results": {"notes": ["Its energy isn't settled. Of the 55 atoms over 5.0 Å away, it moves 1 by more than the 0.5 Å that is allowed. The largest such move is O's 0.60 Å, so the supercell may be too small for it, or the crystal unstable. In a supercell of 90 atoms that repeats every 12.6 Å, the calculation gave 5.79 eV for the vacancy on In2, against tetragonal In (space group I4/mmm). The cell's net moment changed by 1.00 μB. A lone vacancy's energy in this crystal may be very different, so nothing here counts as a value. A learned potential (PET-OMat) gave DFT its first guess. Four further starting structures for DFT, on one of the sites, had a new bond between two of the vacancy's anions. Those gave no clearly lower form.", "The remaining notes are on the crystal's structure and ground state.", "Learned potentials relaxed some other structures of this formula and put them higher, and DFT didn't calculate them, so one may still be lower."]}, "run_times": {"this_property": ["The learned potential PET-OMat, relaxations of a supercell with a vacancy (89 atoms, 2 defect positions): 4.0 min on 16 vCPUs (AMD EPYC).", "r²SCAN relaxation in a fixed cell, 15 runs (4 k-points): from 45 s (89 atoms, 6 steps) to 2.7 min (89 atoms, spin-polarised, 9 steps) on 16 vCPUs (AMD EPYC), summing to 25 min.", "r²SCAN single point, 17 runs (89 atoms, spin-polarised): from 48 s (4 k-points) to 3.0 min (16 k-points) on 16 vCPUs (AMD EPYC), summing to 21 min.", "r²SCAN single point, 2 runs (18 atoms): 14 s (20 k-points) and 27 s (80 k-points) on 4 vCPUs (AMD EPYC).", "Together these used 13 vCPU-hours.", "Its runs, timed or not, include those on the perfect crystal, but not any shared ones behind its element's energy."]}}